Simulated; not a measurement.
{"formula": "La3Ir2Zn3", "space_group": "Cmcm", "property": "plasma frequency and Fermi velocity", "method": {"name": "r²SCAN", "program": "The DFT code and BoltzTraP2 26.3.1", "known_error": "In our tests on 28 metals, its plasma frequencies missed the measured ones by 13% in the median and were mostly too high, most of all in the magnets Fe and FeSn, at 1.7 and 2.6 times the measured."}, "notes": ["BoltzTraP2 interpolated the bands from 1872 irreducible k-points. The sums over the Fermi surface are at 300 K, without spin–orbit coupling. The plasma frequency is Drude's, unscreened. All electrons are taken to have one mean free path λ, which isn't calculated. Correlations that make electrons heavier are left out."], "structure": {"cell": {"a": 4.126, "b": 10.692, "c": 16.467}, "sites": [["La", "4c", 0, 0.1621, 0.25], ["La", "8f", 0, 0.4371, 0.1028], ["Ir", "8f", 0, 0.2695, 0.6167], ["Zn", "4c", 0, 0.8662, 0.25], ["Zn", "8f", 0, 0.161, 0.0327]], "relaxed_in": "r²SCAN", "starting_structure": "a calculated one from the Alexandria database"}, "values": {"plasma_frequency_eV": 2.86, "rms_fermi_velocity_1e5_m_per_s": 3.14, "resistivity_times_mean_free_path_1e-16_ohm_m2": 20.6, "lowest_plasma_frequency_eV": 2.13, "highest_plasma_frequency_eV": 3.53, "resistivity_times_mean_free_path_along_best_axis_1e-16_ohm_m2": 14.3, "resistivity_times_mean_free_path_along_worst_axis_1e-16_ohm_m2": 33.1}, "ground_state": {"method": "r²SCAN", "program": "dft", "energy_above_hull_meV_per_atom": 25, "magnetic_order": "none"}, "notes_on_the_results": {"notes": ["The plasma frequency is 3.53 eV along a, 2.75 along c and 2.13 along b, with a root mean square of 2.86. On their own k-mesh, these sums have 0.72 states per eV and atom at the Fermi level.", "The resistivity times λ is 14.3 × 10⁻¹⁶ Ω m² along a, 21.9 along c and 33.1 along b, with a harmonic mean of 20.6."]}, "run_times": {"this_property": ["r²SCAN single point with band energies, 10 runs (16 atoms, 120 k-points): from 19 s (bands at 54 k-points) to 83 s (bands at 936 k-points) on 16 vCPUs (AMD EPYC), summing to 10 min.", "BoltzTraP2, band interpolation and Boltzmann transport, 5 runs (16 atoms, 11 bands): from 3 s (54 irreducible k-points) to 18 s (1,872 irreducible k-points) on 4 vCPUs, summing to 31 s.", "Together these used 2.8 vCPU-hours."]}}